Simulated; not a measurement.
{"material": "amorphous Al₅₃Ca₂₉Si₁₈ oxide", "family": "silicate glasses and oxynitrides", "design": {"base": "Al", "second": "Si", "second_percent": 18, "third": "Ca", "third_percent": 29, "fourth": null, "fourth_percent": 0, "nitrogen": 0}, "nominal_atomic_percent": {"Al": 21.68, "Ca": 11.86, "O": 59.1, "Si": 7.36}, "method": "One cell of this glass, which learned potentials quenched from the melt and DFT then relaxed. One cell's values scatter about the glass's. Springs kept the hot anions from pairing. So fast a quench leaves more disorder than a real glass has, and the composition may really crystallise or unmix. VASP then calculated the cells in r²SCAN+rVV10 at one k-point, without spin. A cell counts as relaxed if no force is over 0.15 eV/Å. A learned potential proposes how the ions follow a strain or a field, and directions in which it slides are pinned. That can leave one cell's modulus a fifth too high. The moduli are Voigt's averages, an upper bound. Neighbours are counted within 1.32 times the cation's usual distance to its three nearest anions, and their means are over the cations. The mean bond length averages each kind of bond's median. The formation energy is from the elements' crystals and molecules, whose runs had their own cutoff and k-meshes, with no correction. The electrons' responses are plain r²SCAN's. The spectrum is of independent electrons on a finer mesh, with the empty bands raised by HSE06's shift. Tauc's line is fitted where α is 30,000 to 200,000 per cm, and no gap is given where it ends well below the cells' lowest transitions. The index is at 633 nm, from ε∞ in a finite field, with that spectrum's dispersion.", "check_against_measurements": {"summary": "Against measurements on dense films and bulk glasses of oxides and oxynitrides, this method's mean error, and its root-mean-square error in a change, were: density 1% low and 5% (45 cases); Young's modulus 18% low and 21% (29 cases); index 1% high and 3% (34 cases); dielectric constant κ 3% low and 37% (76 cases); Tauc gap 13% low and 23% (31 cases, and 1 with no value). Over amorphous materials of all sorts, they were 1% high and 2% for 50 bond lengths, and 1% high and 13% for 53 coordination numbers. No formation energy or thermal conductivity was compared.", "properties": {"density": {"bar": "met", "least_change_taken_as_resolved": "12%"}, "Young's modulus": {"bar": "missed, with an error in a change of 21% (23% among films), against a bar of 11% and 64% for predicting no change", "least_change_taken_as_resolved": "26%"}, "refractive index": {"bar": "missed, with an error in a change of 4.1% among films, against a bar of 3.5% and 19% for predicting no change", "least_change_taken_as_resolved": "7%"}, "dielectric constant κ": {"bar": "missed, with an error in a change of 37% (45% among films), against a bar of 15% and 90% for predicting no change", "least_change_taken_as_resolved": "45%"}, "Tauc gap": {"bar": "missed, with an error in a change of 23%, against a bar of 9% and 39% for predicting no change", "least_change_taken_as_resolved": "26%"}, "mean bond length": {"bar": "missed, with an error in a change of 2.7% among films, against a bar of 2% and 22% for predicting no change", "least_change_taken_as_resolved": "4%"}, "mean coordination number": {"bar": "missed, with an error in a change of 13% (15% among films), against a bar of 10% and 69% for predicting no change", "least_change_taken_as_resolved": "17%"}}}, "atoms_in_the_cell": {"Al": 22, "Ca": 12, "O": 59, "Si": 7}, "density_g_per_cm3": 2.815, "youngs_modulus_gpa": 81.99, "mean_coordination": 4.707, "mean_bond_length_angstrom": 1.98, "formation_energy_ev_per_atom": -3.244, "static_dielectric_constant": 7.833, "refractive_index": 1.634, "tauc_gap_ev": 5.953, "bulk_modulus_gpa": 70.664, "shear_modulus_gpa": 31.375, "electronic_dielectric_constant": 2.629, "hse06_gap_between_levels_at_gamma_ev": 5.633, "failures": [], "structure_from_the_learned_potential": {"cubic_cell_side_angstrom": 10.943, "positions_angstrom": {"Al": [[6.559, 3.958, 0.144], [3.141, 4.153, 6.291], [4.418, 6.976, 5.103], [1.045, 6.266, 10.634], [4.38, 3.088, 3.705], [3.169, 9.22, 6.462], [1.215, 0.226, 10.837], [7.197, 3.999, 5.301], [4.803, 9.093, 8.901], [8.929, 5.286, 0.656], [9.611, 7.326, 6.877], [7.25, 1.191, 6.254], [8.911, 8.49, 0.459], [0.074, 4.498, 6.047], [10.93, 7.226, 2.17], [5.357, 5.23, 2.493], [4.278, 5.825, 10.414], [10.757, 10.262, 2.301], [4.29, 7.719, 2.343], [7.286, 7.146, 9.287], [9.7, 4.778, 3.312], [5.66, 1.115, 1.519]], "Ca": [[1.402, 1.649, 7.936], [10.703, 2.798, 0.132], [4.926, 10.649, 4.161], [2.067, 6.531, 7.687], [9.914, 10.102, 5.645], [7.656, 10.707, 8.824], [2.079, 5.368, 3.383], [7.641, 2.733, 2.757], [9.384, 4.81, 8.616], [6.825, 8.62, 6.301], [7.763, 7.132, 3.641], [3.886, 2.32, 10.14]], "O": [[4.525, 9.424, 2.084], [5.497, 1.027, 6.095], [9.608, 3.608, 6.638], [5.322, 6.775, 3.517], [8.239, 6.962, 10.813], [8.358, 6.774, 7.987], [2.333, 10.172, 0.765], [4.115, 4.834, 7.601], [6.542, 8.686, 8.834], [8.058, 4.35, 10.326], [4.585, 6.495, 1.117], [4.478, 8.755, 5.38], [1.044, 9.84, 3.501], [9.46, 6.259, 2.218], [0.166, 4.506, 4.281], [3.852, 4.302, 2.533], [0.72, 10.359, 9.337], [6.994, 0.444, 2.427], [4.926, 4.217, 10.555], [0.418, 7.322, 3.838], [8.313, 4.968, 4.341], [4.276, 8.81, 10.512], [10.893, 0.556, 1.092], [7.669, 2.31, 5.008], [3.123, 0.006, 6.552], [3.11, 5.826, 5.433], [10.42, 8.708, 1.406], [7.77, 8.972, 1.671], [3.377, 2.992, 5.066], [4.701, 1.588, 2.888], [6.708, 4.39, 6.96], [5.882, 4.043, 4.014], [10.801, 6.047, 6.893], [9.294, 10.442, 3.312], [6.541, 2.316, 0.679], [10.443, 1.068, 6.73], [4.682, 0.376, 0.297], [5.762, 6.154, 9.036], [7.986, 1.827, 7.766], [5.655, 6.616, 6.336], [9.451, 3.786, 1.866], [8.838, 7.921, 5.455], [6.895, 9.364, 4.06], [0.488, 7.663, 9.665], [2.896, 7.742, 3.446], [10.355, 8.81, 7.576], [3.554, 8.356, 7.91], [2.605, 5.897, 9.887], [6.869, 4.923, 1.631], [1.719, 8.596, 5.727], [1.744, 1.803, 10.303], [1.513, 3.962, 6.911], [5.086, 10.781, 8.374], [1.294, 6.428, 1.408], [10.563, 5.179, 10.628], [10.26, 2.55, 8.898], [3.717, 2.089, 7.949], [7.853, 10.528, 6.564], [9.286, 9.372, 9.921]], "Si": [[9.565, 2.189, 7.475], [10.741, 9.042, 9.136], [7.756, 10.05, 2.891], [5.596, 5.445, 7.481], [1.554, 8.431, 4.127], [3.898, 9.929, 0.648], [4.367, 0.815, 7.249]]}}, "structure_relaxed_by_dft": {"cubic_cell_side_angstrom": 10.933, "positions_angstrom": {"Al": [[6.567, 3.961, 0.144], [3.131, 4.149, 6.3], [4.398, 6.975, 5.098], [1.061, 6.269, 10.629], [4.377, 3.089, 3.713], [3.159, 9.219, 6.471], [1.206, 0.223, 10.81], [7.19, 3.992, 5.296], [4.813, 9.081, 8.894], [8.93, 5.282, 0.654], [9.6, 7.309, 6.855], [7.235, 1.182, 6.249], [8.909, 8.486, 0.451], [0.072, 4.487, 6.039], [10.924, 7.223, 2.175], [5.352, 5.231, 2.483], [4.288, 5.832, 10.399], [10.75, 10.256, 2.295], [4.287, 7.711, 2.343], [7.288, 7.137, 9.275], [9.696, 4.766, 3.305], [5.647, 1.121, 1.518]], "Ca": [[1.399, 1.646, 7.922], [10.695, 2.789, 0.129], [4.933, 10.635, 4.16], [2.055, 6.538, 7.684], [9.898, 10.092, 5.636], [7.657, 10.697, 8.817], [2.078, 5.364, 3.387], [7.639, 2.727, 2.758], [9.402, 4.815, 8.613], [6.824, 8.603, 6.287], [7.754, 7.115, 3.629], [3.874, 2.346, 10.132]], "O": [[4.503, 9.422, 2.092], [5.482, 1.022, 6.086], [9.59, 3.607, 6.63], [5.315, 6.766, 3.521], [8.249, 6.955, 10.795], [8.349, 6.76, 7.968], [2.312, 10.144, 0.743], [4.101, 4.831, 7.61], [6.55, 8.679, 8.827], [8.062, 4.349, 10.311], [4.589, 6.49, 1.118], [4.463, 8.754, 5.382], [1.043, 9.829, 3.5], [9.461, 6.245, 2.214], [0.172, 4.497, 4.276], [3.848, 4.301, 2.539], [0.725, 10.348, 9.304], [6.983, 0.441, 2.419], [4.936, 4.228, 10.547], [0.419, 7.312, 3.844], [8.313, 4.956, 4.339], [4.296, 8.805, 10.508], [10.869, 0.55, 1.071], [7.654, 2.298, 5.001], [3.096, 0.014, 6.563], [3.095, 5.82, 5.44], [10.411, 8.701, 1.407], [7.764, 8.962, 1.658], [3.382, 2.991, 5.078], [4.698, 1.589, 2.895], [6.691, 4.378, 6.951], [5.882, 4.044, 4.006], [10.794, 6.037, 6.88], [9.284, 10.429, 3.307], [6.538, 2.324, 0.689], [10.42, 1.059, 6.732], [4.653, 0.394, 0.302], [5.76, 6.157, 9.028], [7.968, 1.821, 7.76], [5.635, 6.611, 6.332], [9.444, 3.777, 1.859], [8.828, 7.908, 5.433], [6.885, 9.346, 4.055], [0.494, 7.651, 9.642], [2.904, 7.724, 3.464], [10.34, 8.791, 7.553], [3.555, 8.347, 7.912], [2.614, 5.901, 9.875], [6.874, 4.93, 1.629], [1.718, 8.578, 5.738], [1.741, 1.797, 10.28], [1.501, 3.945, 6.912], [5.076, 10.767, 8.361], [1.308, 6.434, 1.415], [10.568, 5.182, 10.627], [10.244, 2.556, 8.892], [3.714, 2.101, 7.947], [7.84, 10.511, 6.557], [9.286, 9.362, 9.902]], "Si": [[9.546, 2.19, 7.47], [10.735, 9.03, 9.112], [7.747, 10.035, 2.884], [5.584, 5.44, 7.478], [1.556, 8.423, 4.135], [3.886, 9.924, 0.648], [4.353, 0.82, 7.246]]}}, "run_times": ["melt and quench on the learned potential PET-MAD-S 1.6 (with VASP's single points, to correct its pressure), 6 runs (100 to 103 atoms): 5,987 to 9,969 s each on 4 vCPUs (AMD EPYC).", "r²SCAN+rVV10 relaxation in VASP, 6 runs (100 to 103 atoms): 348 to 659 s each on 16 vCPUs (AMD EPYC, Intel Xeon).", "r²SCAN response to a field in VASP, 4 runs (100 to 103 atoms): 1,332 to 3,931 s each on 16 vCPUs (AMD EPYC).", "r²SCAN+rVV10 force constants in VASP, 4 runs (100 to 103 atoms): 537 to 969 s each on 16 vCPUs (AMD EPYC).", "r²SCAN+rVV10 elastic constants in VASP, 5 runs (100 to 103 atoms): 843 to 1,087 s each on 16 vCPUs (AMD EPYC, Intel Xeon).", "HSE06 levels in VASP, 4 runs (100 to 103 atoms): 160 to 256 s each on 16 vCPUs (AMD EPYC).", "r²SCAN optical spectrum in VASP, 4 runs (100 to 103 atoms): 427 to 1,326 s each on 16 vCPUs (AMD EPYC, Intel Xeon).", "r²SCAN+rVV10 elastic constants in VASP, with no result: 729 s on 16 vCPUs (Intel Xeon)."]}